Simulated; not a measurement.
{"series": "Exchange of X in Mo(O)X4 with SiH4, giving the hydride and SiH3–X, in the gas", "what_changes": "the ligand X", "about": "These values are gathered from the members' own records, and the series may have further members that aren't given here. A pair of members is compared in the methods that have both. The methods disagree on it if two put it in opposite orders, each by more than any stated margin, and it's otherwise too close to tell if one is within that margin. Signs are counted likewise. A percentage is null where the mean size is within the margin. Agreement between methods doesn't show that they're right.", "quantities": [{"quantity": "the reaction's enthalpy at 298 K, in kJ/mol", "methods_and_checks": ["Single points, in Gaussian bases, on PBE0-D3(BJ) structures, with shared vibrational and spin–orbit terms. CCSD(T) is in a triple-zeta basis, with MP2's correction to quadruple zeta. A member may never have been made. The check that follows covers only the members that are marked as within it. On 30 measured exchange enthalpies (nearly all the mean, per ligand, of replacing all of a centre's halides, methyls or hydrides with HF or water), ωB97M-V is off by a mean of 5 kJ/mol (11%), and passes the marks that were set beforehand."], "members": [{"member": "MoOF4 (X = F)", "ωB97M-V": -9.5, "PBE0-D3(BJ)": -1.2, "r²SCAN-D4": 11.7, "ωB97M(2)": -1.8, "CCSD(T)": -17.9}, {"member": "MoOCl4 (X = Cl)", "ωB97M-V": -41.2, "PBE0-D3(BJ)": -28.3, "r²SCAN-D4": -14.1, "ωB97M(2)": -24.3, "CCSD(T)": -35.7}, {"member": "MoOBr4 (X = Br)", "ωB97M-V": -46.3, "PBE0-D3(BJ)": -31.4, "r²SCAN-D4": -17.5, "ωB97M(2)": -24.3, "CCSD(T)": -36.4}], "agreement": {"margin": 4.0, "all methods": {"on_each_member's_sign": {"agree": 2, "disagree": 1}, "on_each_pair's_order": {"agree": 2, "disagree": 0, "too_close_to_tell": 1}}, "PBE0-D3(BJ) against ωB97M-V": {"on_each_member's_sign": {"agree": 2, "disagree": 0, "too_close_to_tell": 1}, "on_each_pair's_order": {"agree": 2, "disagree": 0, "too_close_to_tell": 1}, "mean_difference": 12.0, "mean_absolute_difference_as_percent_of_the_mean_size": 37.2, "mean_absolute_difference_in_changes_between_members_as_percent_of_their_mean_size": 17.9}, "r²SCAN-D4 against ωB97M-V": {"on_each_member's_sign": {"agree": 2, "disagree": 1}, "on_each_pair's_order": {"agree": 2, "disagree": 0, "too_close_to_tell": 1}, "mean_difference": 25.7, "mean_absolute_difference_as_percent_of_the_mean_size": 79.5, "mean_absolute_difference_in_changes_between_members_as_percent_of_their_mean_size": 20.7}, "ωB97M(2) against ωB97M-V": {"on_each_member's_sign": {"agree": 2, "disagree": 0, "too_close_to_tell": 1}, "on_each_pair's_order": {"agree": 2, "disagree": 0, "too_close_to_tell": 1}, "mean_difference": 15.5, "mean_absolute_difference_as_percent_of_the_mean_size": 48.0, "mean_absolute_difference_in_changes_between_members_as_percent_of_their_mean_size": 38.9}, "CCSD(T) against ωB97M-V": {"on_each_member's_sign": {"agree": 3, "disagree": 0}, "on_each_pair's_order": {"agree": 2, "disagree": 0, "too_close_to_tell": 1}, "mean_difference": 2.33, "mean_absolute_difference_as_percent_of_the_mean_size": 24.5, "mean_absolute_difference_in_changes_between_members_as_percent_of_their_mean_size": 49.7}}}, {"quantity": "the saddle point's enthalpy over the separate reactants at 298 K, in kJ/mol", "methods_and_checks": ["Single points, in Gaussian bases, on PBE0-D3(BJ) structures, with shared vibrational and spin–orbit terms. CCSD(T) is in a triple-zeta basis, with MP2's correction to quadruple zeta. A member may never have been made. The check that follows covers only the members that are marked as within it. A check on 9 measured activation energies (of β-hydride elimination from alkyls of B, Al and Ga, and of the decay of SiH4, Si2H6 and GeH4) missed its marks, as only 5 gave a saddle in PBE0. With ωB97M-V added for such saddles, 9 of the same cases give one, and ωB97M-V is off by a mean of 10 kJ/mol (6.3%), and most on Si2H6, whose saddle lies under its products. Its changes between like molecules are 83% off, and too few are clear for a verdict. Any complex of the two reactants isn't calculated here. Where a Lewis acid meets a base such as NH3 or H2O, the barrier from their complex can be higher by 100 kJ/mol or more."], "members": [{"member": "MoOF4 (X = F)", "ωB97M-V": 93.7, "PBE0-D3(BJ)": 88.8, "r²SCAN-D4": 86.7, "ωB97M(2)": 91.4, "CCSD(T)": 87.1}, {"member": "MoOCl4 (X = Cl)", "ωB97M-V": 77.0, "PBE0-D3(BJ)": 71.4, "r²SCAN-D4": 79.5, "ωB97M(2)": 74.1, "CCSD(T)": 72.6}, {"member": "MoOBr4 (X = Br)", "ωB97M-V": 82.6, "PBE0-D3(BJ)": 73.7, "r²SCAN-D4": 85.5, "ωB97M(2)": 82.0, "CCSD(T)": 78.3}], "agreement": {"margin": 4.0, "all methods": {"on_each_member's_sign": {"agree": 3, "disagree": 0}, "on_each_pair's_order": {"agree": 1, "disagree": 0, "too_close_to_tell": 2}}, "PBE0-D3(BJ) against ωB97M-V": {"on_each_member's_sign": {"agree": 3, "disagree": 0}, "on_each_pair's_order": {"agree": 2, "disagree": 0, "too_close_to_tell": 1}, "mean_difference": -6.47, "mean_absolute_difference_as_percent_of_the_mean_size": 7.7, "mean_absolute_difference_in_changes_between_members_as_percent_of_their_mean_size": 24.0}, "r²SCAN-D4 against ωB97M-V": {"on_each_member's_sign": {"agree": 3, "disagree": 0}, "on_each_pair's_order": {"agree": 2, "disagree": 0, "too_close_to_tell": 1}, "mean_difference": -0.533, "mean_absolute_difference_as_percent_of_the_mean_size": 4.9, "mean_absolute_difference_in_changes_between_members_as_percent_of_their_mean_size": 59.3}, "ωB97M(2) against ωB97M-V": {"on_each_member's_sign": {"agree": 3, "disagree": 0}, "on_each_pair's_order": {"agree": 3, "disagree": 0}, "mean_difference": -1.93, "mean_absolute_difference_as_percent_of_the_mean_size": 2.3, "mean_absolute_difference_in_changes_between_members_as_percent_of_their_mean_size": 13.8}, "CCSD(T) against ωB97M-V": {"on_each_member's_sign": {"agree": 3, "disagree": 0}, "on_each_pair's_order": {"agree": 3, "disagree": 0}, "mean_difference": -5.1, "mean_absolute_difference_as_percent_of_the_mean_size": 6.0, "mean_absolute_difference_in_changes_between_members_as_percent_of_their_mean_size": 13.8}}}]}